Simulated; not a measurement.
{"material": "amorphous Al₄₅Ge₃₉B₁₆ oxide", "family": "silicate glasses and oxynitrides", "design": {"base": "Al", "second": "B", "second_percent": 16, "third": "Ge", "third_percent": 39, "fourth": null, "fourth_percent": 0, "nitrogen": 0}, "nominal_atomic_percent": {"Al": 16.7, "B": 5.94, "Ge": 14.47, "O": 62.89}, "method": "One cell of this glass, which learned potentials quenched from the melt and DFT then relaxed. One cell's values scatter about the glass's. Springs kept the hot anions from pairing. So fast a quench leaves more disorder than a real glass has, and the composition may really crystallise or unmix. VASP then calculated the cells in r²SCAN+rVV10 at one k-point, without spin. A cell counts as relaxed if no force is over 0.15 eV/Å. A learned potential proposes how the ions follow a strain or a field, and directions in which it slides are pinned. That can leave one cell's modulus a fifth too high. The moduli are Voigt's averages, an upper bound. Neighbours are counted within 1.32 times the cation's usual distance to its three nearest anions, and their means are over the cations. The mean bond length averages each kind of bond's median. The formation energy is from the elements' crystals and molecules, whose runs had their own cutoff and k-meshes, with no correction. The electrons' responses are plain r²SCAN's. The spectrum is of independent electrons on a finer mesh, with the empty bands raised by HSE06's shift. Tauc's line is fitted where α is 30,000 to 200,000 per cm, and no gap is given where it ends well below the cells' lowest transitions. The index is at 633 nm, from ε∞ in a finite field, with that spectrum's dispersion.", "check_against_measurements": {"summary": "Against measurements on dense films and bulk glasses of oxides and oxynitrides, this method's mean error, and its root-mean-square error in a change, were: density 1% low and 5% (45 cases); Young's modulus 18% low and 21% (29 cases); index 1% high and 3% (34 cases); dielectric constant κ 3% low and 37% (76 cases); Tauc gap 13% low and 23% (31 cases, and 1 with no value). Over amorphous materials of all sorts, they were 1% high and 2% for 50 bond lengths, and 1% high and 13% for 53 coordination numbers. No formation energy or thermal conductivity was compared.", "properties": {"density": {"bar": "met", "least_change_taken_as_resolved": "12%"}, "Young's modulus": {"bar": "missed, with an error in a change of 21% (23% among films), against a bar of 11% and 64% for predicting no change", "least_change_taken_as_resolved": "26%"}, "refractive index": {"bar": "missed, with an error in a change of 4.1% among films, against a bar of 3.5% and 19% for predicting no change", "least_change_taken_as_resolved": "7%"}, "dielectric constant κ": {"bar": "missed, with an error in a change of 37% (45% among films), against a bar of 15% and 90% for predicting no change", "least_change_taken_as_resolved": "57%"}, "Tauc gap": {"bar": "missed, with an error in a change of 23%, against a bar of 9% and 39% for predicting no change", "least_change_taken_as_resolved": "26%"}, "mean bond length": {"bar": "missed, with an error in a change of 2.7% among films, against a bar of 2% and 22% for predicting no change", "least_change_taken_as_resolved": "4%"}, "mean coordination number": {"bar": "missed, with an error in a change of 13% (15% among films), against a bar of 10% and 69% for predicting no change", "least_change_taken_as_resolved": "17%"}}}, "atoms_in_the_cell": {"Al": 16, "B": 6, "Ge": 14, "O": 61}, "density_g_per_cm3": 3.464, "youngs_modulus_gpa": 85.765, "mean_coordination": 4.139, "mean_bond_length_angstrom": 1.735, "formation_energy_ev_per_atom": -2.43, "static_dielectric_constant": 6.822, "refractive_index": 1.669, "tauc_gap_ev": 4.746, "bulk_modulus_gpa": 56.698, "shear_modulus_gpa": 34.364, "electronic_dielectric_constant": 2.735, "hse06_gap_between_levels_at_gamma_ev": 4.357, "failures": [], "structure_from_the_learned_potential": {"cubic_cell_side_angstrom": 10.624, "positions_angstrom": {"Al": [[6.944, 4.104, 2.102], [1.5, 8.283, 8.717], [5.298, 10.081, 3.336], [8.906, 5.738, 7.173], [7.053, 10.434, 5.933], [2.1, 10.407, 7.251], [3.929, 4.76, 0.323], [1.289, 6.692, 0.775], [4.962, 10.402, 0.619], [0.209, 0.119, 4.516], [9.022, 8.747, 5.939], [9.133, 0.546, 8.207], [0.797, 7.293, 6.193], [6.399, 7.192, 6.436], [7.982, 6.767, 1.733], [10.175, 8.325, 2.948]], "B": [[2.237, 0.132, 10.158], [3.685, 4.935, 3.195], [3.52, 1.413, 2.937], [6.584, 1.655, 7.924], [6.864, 4.889, 5.002], [4.734, 3.795, 5.159]], "Ge": [[2.552, 1.941, 5.581], [1.11, 1.216, 1.829], [9.622, 8.845, 0.054], [9.287, 5.08, 10.365], [3.74, 8.488, 5.626], [2.744, 7.551, 3.276], [4.874, 7.396, 9.094], [9.202, 2.414, 3.182], [0.135, 4.275, 5.172], [5.391, 2.473, 10.313], [3.712, 3.126, 8.009], [5.143, 7.654, 1.181], [0.038, 3.219, 8.258], [2.38, 5.589, 8.543]], "O": [[7.659, 2.567, 2.446], [3.686, 9.743, 6.758], [2.343, 5.59, 10.326], [8.905, 7.211, 3.085], [1.176, 0.002, 3.073], [3.182, 7.435, 8.567], [10.49, 5.738, 0.768], [4.376, 3.922, 3.849], [2.594, 2.105, 2.225], [1.143, 0.621, 0.182], [8.758, 10.369, 6.642], [9.505, 3.957, 4.046], [5.948, 4.081, 5.663], [9.477, 1.175, 4.351], [9.91, 4.218, 6.863], [3.324, 4.831, 1.919], [1.983, 10.028, 8.996], [4.038, 8.895, 3.891], [5.093, 8.719, 10.264], [10.186, 9.067, 4.617], [1.325, 3.034, 5.016], [2.128, 7.954, 5.031], [6.137, 0.841, 6.977], [10.397, 2.312, 1.893], [4.772, 7.161, 5.92], [9.928, 9.468, 1.632], [3.733, 3.144, 9.944], [9.958, 3.532, 9.802], [1.064, 6.528, 7.897], [4.904, 6.229, 10.451], [3.49, 0.314, 10.534], [5.585, 2.601, 8.467], [2.881, 1.595, 7.406], [3.586, 1.304, 4.314], [7.013, 4.909, 3.7], [5.606, 3.784, 0.851], [1.73, 3.85, 8.153], [1.036, 8.88, 7.116], [9.402, 9.872, 9.326], [8.388, 7.639, 0.245], [0.699, 8.016, 10.283], [1.426, 0.5, 5.756], [7.481, 5.772, 5.983], [10.573, 1.548, 7.926], [6.266, 7.249, 8.153], [9.615, 7.249, 6.584], [6.472, 0.018, 4.368], [3.415, 6.055, 3.91], [4.5, 0.68, 2.313], [6.237, 6.661, 2.041], [8.671, 5.686, 8.861], [3.822, 3.28, 6.071], [3.386, 7.673, 1.576], [6.091, 0.975, 0.028], [7.81, 1.698, 8.458], [0.778, 5.836, 5.183], [7.257, 8.596, 5.882], [8.038, 5.044, 1.027], [1.126, 7.44, 2.494], [5.72, 9.275, 1.825], [3.951, 4.931, 8.071]]}}, "structure_relaxed_by_dft": {"cubic_cell_side_angstrom": 10.606, "positions_angstrom": {"Al": [[6.927, 4.093, 2.099], [1.49, 8.267, 8.7], [5.296, 10.077, 3.329], [8.894, 5.721, 7.167], [7.033, 10.416, 5.927], [2.088, 10.403, 7.247], [3.907, 4.755, 0.327], [1.314, 6.682, 0.786], [4.973, 10.38, 0.609], [0.221, 0.111, 4.506], [9.003, 8.733, 5.927], [9.125, 0.543, 8.192], [0.786, 7.289, 6.176], [6.392, 7.173, 6.415], [7.959, 6.752, 1.745], [10.151, 8.301, 2.952]], "B": [[2.237, 0.132, 10.145], [3.667, 4.938, 3.189], [3.526, 1.42, 2.926], [6.574, 1.647, 7.911], [6.864, 4.862, 4.991], [4.73, 3.779, 5.145]], "Ge": [[2.552, 1.94, 5.572], [1.112, 1.214, 1.829], [9.613, 8.827, 0.061], [9.291, 5.069, 10.367], [3.734, 8.483, 5.63], [2.735, 7.56, 3.277], [4.873, 7.388, 9.065], [9.174, 2.399, 3.172], [0.135, 4.274, 5.147], [5.372, 2.472, 10.304], [3.717, 3.124, 7.991], [5.125, 7.634, 1.171], [0.047, 3.209, 8.246], [2.381, 5.583, 8.515]], "O": [[7.627, 2.545, 2.435], [3.678, 9.74, 6.76], [2.338, 5.585, 10.3], [8.873, 7.2, 3.102], [1.201, 10.598, 3.07], [3.176, 7.429, 8.551], [10.49, 5.73, 0.793], [4.359, 3.922, 3.839], [2.595, 2.112, 2.215], [1.137, 0.624, 0.179], [8.735, 10.35, 6.632], [9.468, 3.941, 4.043], [5.957, 4.034, 5.646], [9.461, 1.154, 4.335], [9.9, 4.207, 6.845], [3.28, 4.841, 1.916], [1.986, 10.006, 8.985], [4.035, 8.893, 3.89], [5.086, 8.711, 10.236], [10.177, 9.045, 4.615], [1.328, 3.034, 4.979], [2.122, 7.949, 5.034], [6.106, 0.804, 6.996], [10.38, 2.313, 1.889], [4.758, 7.145, 5.924], [9.908, 9.455, 1.645], [3.719, 3.145, 9.932], [9.96, 3.515, 9.799], [1.062, 6.524, 7.87], [4.888, 6.219, 10.426], [3.492, 0.315, 10.529], [5.575, 2.606, 8.453], [2.875, 1.589, 7.401], [3.593, 1.302, 4.305], [6.997, 4.901, 3.687], [5.583, 3.788, 0.863], [1.734, 3.848, 8.126], [1.014, 8.879, 7.105], [9.378, 9.852, 9.312], [8.372, 7.621, 0.258], [0.7, 7.999, 10.271], [1.424, 0.503, 5.744], [7.47, 5.75, 5.979], [10.573, 1.532, 7.91], [6.28, 7.244, 8.137], [9.589, 7.236, 6.576], [6.47, 0.038, 4.36], [3.422, 6.066, 3.904], [4.513, 0.693, 2.298], [6.213, 6.636, 2.04], [8.667, 5.661, 8.855], [3.81, 3.283, 6.061], [3.362, 7.66, 1.564], [6.094, 0.976, 0.014], [7.812, 1.713, 8.421], [0.769, 5.843, 5.151], [7.237, 8.583, 5.857], [8.03, 5.032, 1.041], [1.116, 7.44, 2.495], [5.703, 9.25, 1.828], [3.963, 4.932, 8.053]]}}, "run_times": ["melt and quench on the learned potential PET-MAD-S 1.6 (with VASP's single points, to correct its pressure), 6 runs (97 to 100 atoms): 5,701 to 7,486 s each on 4 vCPUs (AMD EPYC).", "r²SCAN+rVV10 relaxation in VASP, 6 runs (97 to 100 atoms): 433 to 2,317 s each on 16 vCPUs (AMD EPYC).", "r²SCAN response to a field in VASP, 4 runs (97 to 100 atoms): 971 to 3,506 s each on 16 vCPUs (AMD EPYC).", "r²SCAN+rVV10 force constants in VASP, 4 runs (97 to 100 atoms): 698 to 1,439 s each on 16 vCPUs (AMD EPYC).", "r²SCAN+rVV10 elastic constants in VASP, 6 runs (97 to 100 atoms): 1,147 to 2,017 s each on 16 vCPUs (AMD EPYC, Intel Xeon).", "HSE06 levels in VASP, 4 runs (97 to 100 atoms): 146 to 198 s each on 16 vCPUs (AMD EPYC).", "r²SCAN optical spectrum in VASP, 4 runs (97 to 100 atoms): 375 to 757 s each on 16 vCPUs (AMD EPYC, Intel Xeon)."]}